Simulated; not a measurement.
{"formula": "Hf4RhCu", "space_group": "P4/mmm", "property": "Bader charges", "method": {"name": "r²SCAN, with Bader's analysis of the density", "program": "our DFT code", "known_error": "In our tests on over 100 crystals, our DFT code's and VASP's mean charges of an element differed by 0.01 e in the median, and by about 0.3 e at most, in perchlorates, where our DFT code's match a calculation with all the electrons."}, "notes": ["Sites are numbered by element in the order of the structure's list, and are given only where an element's atoms differ by 0.05 e or more.", "A Bader charge is not an oxidation state: in a salt it's usually smaller, and in an alloy it also counts how the atoms share the space.", "Our own script averages the atoms' charges, and gives any maximum of the density on a bond between two like atoms of a non-metal or metalloid to those atoms.", "Electrons between the atoms, as in an electride, count as an atom's unless the density has a maximum there.", "The values leave out spin–orbit coupling."], "structure": {"cell": {"a": 3.213, "c": 10.837}, "sites": [["Hf", "2g", 0, 0, 0.3421], ["Hf", "2h", 0.5, 0.5, 0.1531], ["Rh", "1a", 0, 0, 0], ["Cu", "1d", 0.5, 0.5, 0.5]], "relaxed_in": "r²SCAN", "starting_structure": "a calculated one from the Alexandria database"}, "values": {"mean_charges_e": {"Hf": 0.79, "Rh": -1.67, "Cu": -1.17}, "charges_of_unlike_sites_e": {"Hf1": 0.59, "Hf2": 0.98}, "mean_basin_volumes_Å3": {"Hf": 17.4, "Rh": 21.9, "Cu": 18.9}, "electrons_outside_the_atoms_per_formula_unit": 0.31}, "ground_state": {"method": "r²SCAN", "program": "our DFT code", "energy_above_hull_meV_per_atom": 4, "magnetic_order": "none"}, "notes_on_the_results": {"notes": ["The density has maxima away from the nuclei, whose 0.31 electrons per formula unit belong to no atom."]}, "run_times": {"this_property": ["Our DFT code, r²SCAN single point with Bader charges (6 atoms, 726 k-points): 38 s on 4 vCPUs (AMD EPYC)."]}}